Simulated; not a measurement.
{"formula": "Sc3Am(BO3)4", "space_group": "C2", "property": "relaxed structure and formation energy", "method": {"name": "r²SCAN", "program": "dft", "known_error": "On compounds of Pa to Cm in our tests, with or without rVV10, it missed over 50 measured formation enthalpies by 0.07 to 0.08 eV per atom and 147 volumes by 2.2% on average."}, "notes": ["DFT took every step of the relaxation. No distortion of lower symmetry was looked for, except any that an order of spins or orbitals brings, so the crystal may be unstable against one.", "The values with spin–orbit coupling rest on a further run, with no atom moved and the spins started along c. All the others leave it out. With Pa to Cm we haven't tested the coupling's effect on the formation energy against measurement, and it can differ much between functionals and between programs.", "The hull is built from a list of measured and predicted phases of these elements, in the same method. Most of those were relaxed by a learned potential and then loosely by DFT, which in a few left the potential's cell as it was.", "In our tests the cohesive energies of 22 transition metals missed by 0.4 eV per atom on average, and a compound carries its elements' errors in proportion.", "In our tests the cohesive energies of Th to Cm missed by up to 1 eV per atom.", "The density takes Am's mass number as 243.", "A label such as Sc1 counts that element's sites, in the structure's order.", "Nearly all the compounds of Am from which the hull is built are copies of like elements' compounds, so a missing competing phase is likelier than usual.", "A partly filled 5f shell has several states in r²SCAN, and a calculation can end in one that is up to 0.1 eV per atom above the lowest, with another gap and another ranking of the magnetic orders. An order of the 5f electrons can distort a crystal far more here than it really does: in our tests it strained a cubic one by 3.5%. In our tests against measurement, r²SCAN bound trivalent americium too weakly, by about 0.8 eV for each Am atom, and tetravalent by 0.4. So it can make americium divalent where it really isn't.", "The moments on americium are the spins alone, without the orbital moment. In trivalent americium, the usual kind, the orbital moment cancels the spin, so americium may really have no moment.", "Americium has no stable isotope, so this crystal is radioactive.", "With spin–orbit coupling a gap in r²SCAN is usually too narrow, so it needn't be nearer the real one than the gap without.", "r²SCAN can choose the wrong magnetic order, or give one to a crystal that really has none."], "caution": "Some of these results are doubtful; see the notes after them.", "values": {"formation_energy_eV_per_atom": -3.209, "energy_above_hull_meV_per_atom": 6, "cohesive_energy_eV_per_atom": 6.87, "band_gap_eV": 0.88, "gap_is_direct": false, "least_direct_gap_eV": 0.89, "density_g_per_cm3": 4.65, "volume_Å3_per_atom": 10.96, "magnetic_order": "ferromagnetic", "kind_of_order_is_decided_in_this_method": false, "net_moment_μB_per_formula_unit": 6.0, "formation_energy_with_spin_orbit_eV_per_atom": -3.214, "band_gap_with_spin_orbit_eV": 0.67, "dimensions_of_bonding": 3, "is_polar": true, "nearest_neighbours_Å": {"B–O": 1.37, "Sc–O": 2.06, "Am–O": 2.38}, "neighbours": {"Sc1 and Sc2": "6 O at 2.06 to 2.17 Å [ScO₆ octahedron, angles 75 to 102°]", "Am": "8 O at 2.38 to 2.78 Å [2 more O at 3.35 Å]", "B1, B2 and B3": "3 O at 1.37 to 1.38 Å", "O1, O2 and O3": "1 B at 1.37 to 1.38 Å and 2 Sc at 2.10 to 2.13 Å", "O4, O5 and O7": "1 B at 1.37 to 1.38 Å, 1 Sc at 2.06 to 2.08 Å (B–O–Sc 125 to 135°) and 1 Am at 2.38 to 2.52 Å", "O6": "1 B at 1.38 Å, 2 Sc at 2.15 and 2.17 Å and 1 Am at 2.78 Å"}, "shortest_distances_of_other_pairs_Å": {"Am–B": 2.99, "Sc–Sc": 3.33, "Sc–Am": 3.73}, "lowest_mixture_of_other_formulas": [{"formula": "ScBO3", "space_group": "R-3c", "share_of_atoms": 0.75, "formation_energy_eV_per_atom": -3.273, "structure_is_from": "the Materials Project"}, {"formula": "AmBO3", "space_group": "Cmcm", "share_of_atoms": 0.25, "formation_energy_eV_per_atom": -3.038, "structure_is_by_analogy": true}], "energy_above_that_mixture_meV_per_atom": 6}, "structure": {"cell": {"a": 7.91, "b": 9.634, "c": 6.258, "beta": 113.24}, "sites": [["Sc", "2a", 0, 0, 0], ["Sc", "4c", 0.2213, 0.3274, 0.5334], ["Am", "2a", 0, 0.5819, 0], ["B", "2b", 0, 0.0487, 0.5], ["B", "2b", 0, 0.6007, 0.5], ["B", "4c", 0.225, 0.2787, 0.0499], ["O", "2b", 0, 0.1916, 0.5], ["O", "2b", 0, 0.4585, 0.5], ["O", "4c", 0.0694, 0.9782, 0.3611], ["O", "4c", 0.0912, 0.6679, 0.3852], ["O", "4c", 0.1719, 0.3647, 0.1862], ["O", "4c", 0.1926, 0.8309, 0.0913], ["O", "4c", 0.213, 0.1359, 0.0518]], "relaxed_in": "r²SCAN", "before_relaxation": {"source": "a guess, made by putting other elements into another crystal's structure, with its cell estimated from like compounds, by learned potentials and a fit to DFT's volumes", "space_group": "R32", "cell": {"a": 9.82, "c": 7.938}, "sites": [["Sc", "9d", 0.5471, 0, 0], ["Am", "3a", 0, 0, 0], ["B", "3b", 0, 0, 0.5], ["B", "9e", 0.4515, 0, 0.5], ["O", "9e", 0.5916, 0, 0.5], ["O", "9e", 0.8597, 0, 0.5], ["O", "18f", 0.0192, 0.2102, 0.1777]]}}, "notes_on_the_results": {"notes": ["The crystal's relaxation began in space group R32 with 20 atoms in the primitive cell, and didn't keep that symmetry.", "Through its 6 O, Sc1 shares edges with 2 Sc and 1 Am, and corners with 2 Am and 6 B. Through its 6 O, Sc2 shares edges with 2 Sc and 1 Am, and corners with 1 Am and 6 B. Through its 8 O, Am shares edges with 3 Sc and 2 B, and corners with 4 Sc and 4 B. Through its 3 O, B1 shares corners with 6 Sc. Through its 3 O, B2 shares corners with 4 Sc and 2 Am. Through its 3 O, B3 shares an edge with 1 Am, and corners with 4 Sc and 1 Am.", "The formation energy is relative to hcp Sc (ferromagnetic in r²SCAN, unlike the real metal; the moments lower that metal by about 40 meV per Sc atom), distorted double hcp Am (antiferromagnetic in r²SCAN, unlike the real metal), α-rhombohedral B and O₂ molecules.", "Another structure of this formula, one built by analogy with a form of EuSc₃B₄O₁₂, in space group C2/c, lies 1 meV per atom above the crystal, which counts as a tie, and has nearly the same volume.", "The magnetic order is undecided, since the lowest states are too close to rank with confidence.", "The starting structure's symmetry leaves electrons in a partly filled degenerate level, so strains that split it were tried too, and led to this state.", "Spin–orbit coupling, which the search of orders leaves out, splits an f shell's levels by itself, so the real crystal may gain nothing by distorting.", "The band gap is indirect, from Γ to a point near k = (0.41, 0, −0.22). Both edges of the gap belong to the majority spin. The least direct gap within one spin lies at Γ. r²SCAN puts the filled 5f levels of americium too high and the empty ones too low, so the real gap may be much wider than r²SCAN's, as it was by 1.5 to 2 eV in our tests of three dioxides. Here k is in the reciprocal axes of the conventional cell."]}, "run_times": {"relaxation_and_ground_state": ["r²SCAN single point, 2 runs (20 atoms, spin-polarised): 37 s (100 k-points, light settings) and 52 s (54 k-points) on 4 vCPUs (Intel Xeon).", "r²SCAN single point, 19 runs (spin-polarised): from 11 s (20 atoms, 160 k-points, light settings) to 3.8 min (40 atoms, 80 k-points, light settings) on 16 vCPUs, summing to 18 min.", "r²SCAN relaxation, 3 runs (spin-polarised): from 1.9 min (20 atoms, 176 k-points, 5 steps) to 5.8 min (40 atoms, 45 k-points, 11 steps) on 16 vCPUs, summing to 11 min.", "r²SCAN single point with band energies, 3 runs (20 atoms, spin-polarised): from 39 s (192 k-points, bands at 32 k-points) to 2.0 min (192 k-points, bands at 195 k-points) on 16 vCPUs, summing to 3.4 min.", "r²SCAN+SOC single point with band energies, 2 runs (20 atoms, 60 k-points): 3.4 min (bands at 20 k-points) and 14 min (with a search for the band edges over many further k-points) on 16 vCPUs (Intel Xeon).", "Together these used 13 vCPU-hours."]}}